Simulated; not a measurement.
{"formula": "BiCuOSe", "space_group": "P4/nmm", "property": "point defect", "of": {"defect": "Sn on Bi's site"}, "method": {"name": "r²SCAN supercell at one k-point, searched from several starting structures in PBEsol, corrected for its size, and set against HSE06's band edges", "program": "VASP 6.6.1, with our DFT code for the band edges and the permittivity, and pydefect 0.10.1 for the correction"}, "notes": ["Charges from +1 to −1 were calculated, in a supercell of 64 atoms whose images lie 11.1 Å apart. There, at one mean-value k-point, away from Γ, VASP relaxed seven defect structures with PBEsol, and then, with r²SCAN, the best at each charge that the defect held. A relaxation stops, often at its first step in the second functional, once it is predicted to gain under 4 meV more in the first or 8 meV in the second, and that gain is counted. One that runs out of steps may have up to 50 meV left. The size correction (after Kumagai and Oba) uses a static permittivity of 40 to 136 by axis.", "O₂ is taken as no richer than at 1000 K and 1 bar, and all else is at 0 K.", "Only the nearest neighbours are listed, so longer bonds may be left out.", "The remaining notes are on the crystal's structure and ground state.", "The ground state's two gaps alone don't show whether spin–orbit coupling has inverted the bands.", "r²SCAN puts Cu's and Ag's filled d levels too high, so such a compound's gap is typically 0.6 to 1.1 eV too narrow, and can close.", "With spin–orbit coupling a gap in r²SCAN is usually too narrow, unless the bands are inverted, so it needn't be nearer the real one than the gap without."], "values": {"host_band_gap_eV": 1.13, "stable_charges": [0, -1], "transition_levels": [{"charges": "0/-1", "above_valence_band_eV": 0.0, "below_conduction_band_eV": 1.13, "kind": "shallow acceptor"}], "formation_energy_with_fermi_level_at_valence_band_top_eV": {"0": 1.7, "-1": 1.7}, "formation_energy_with_fermi_level_in_mid_gap_eV": 1.14, "growth_for_these_energies": {"favours_the_defect": "most", "chemical_potentials_from_elements_at_0_K_eV": {"Sn": -1.5, "Bi": -0.36}, "in_equilibrium_with": ["elemental Cu", "solid Cu₃Se₂ from the Materials Project", "solid Bi₂Se₃ from the Materials Project", "solid SnO₂ from the Materials Project"]}}, "structure": {"origin_choice": 2, "cell": {"a": 3.916, "c": 9.035}, "sites": [["Bi", "2c", 0.25, 0.25, 0.3612], ["Cu", "2a", 0.75, 0.25, 0], ["O", "2b", 0.75, 0.25, 0.5], ["Se", "2c", 0.25, 0.25, 0.8276]], "relaxed_in": "r²SCAN", "starting_structure": "a calculated one from the Materials Project"}, "ground_state": {"method": "r²SCAN", "program": "our DFT code", "energy_above_hull_meV_per_atom": 0, "magnetic_order": "none"}, "notes_on_the_results": {"notes": ["Aligned by the mean electrostatic potential, HSE06's valence-band top lies 0.55 eV below r²SCAN's, and its conduction-band bottom 0.05 eV above r²SCAN's, whose gap is 0.54 eV with the supercell's settings. These values leave out spin–orbit coupling, which narrows the ground state's gap by 0.35 eV. Unless it is said below, a deep level stays put while those edges move, so its depth changes by that edge's shift.", "The level (0/−1) is shallow: no deeper state of its hole was found by a search that began in PBEsol, and a hydrogen-like model with a calculated band mass of 0.61 free-electron masses binds it by under 0.01 eV.", "At a charge of −1, it has 4 O at 2.33 Å and 4 Se at 3.32 Å, where Bi had 4 O at 2.33 Å and 4 Se at 3.25 Å."], "on_the_method": {"known_error": "Twenty donors' levels were 0.15 eV from measured ones on average, but the seven deeper than 0.1 eV were 0.4 off and the worst 1.4; formation energies were 0.5 eV off for Schottky and Frenkel pairs, nearly all in halides, and a like calculation of neutral oxygen vacancies was 0.8 eV off."}}, "run_times": {"this_property": ["Our DFT code, r²SCAN single point (8 atoms, 64 k-points): 7 s on 4 vCPUs (Intel Xeon).", "Our DFT code, r²SCAN single point (8 atoms, 256 k-points): 6 s on 4 vCPUs (Intel Xeon).", "Our DFT code, HSE06 single point with band energies (8 atoms, 147 k-points, bands at 6 k-points): 1.7 min on 16 vCPUs (Intel Xeon).", "Our DFT code, r²SCAN single point with band energies (8 atoms, 128 k-points, bands at 4 k-points): 8 s on 4 vCPUs (Intel Xeon).", "Our DFT code, r²SCAN DFPT Γ-point phonons, permittivity and Born charges with their ground state (8 atoms, 256 k-points, 1,014-point k-mesh for the density and further k-points of its own for the field's response): 2.1 min on 4 vCPUs (AMD EPYC 9R45).", "Our DFT code, r²SCAN DFPT Γ-point phonons with their ground state (8 atoms, 1,152 k-points): 6 s on one H100 GPU.", "pydefect, finite-size charge corrections, 6 runs: 2 to 3 s each on 4 vCPUs (AMD EPYC), summing to 15 s.", "Its runs, timed or not, include those on the perfect crystal, and any on an element, but not those behind its hull of competing phases."]}}